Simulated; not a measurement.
{"material": "amorphous SiO₂/largely crystalline HfO₂ with an oxide layer of 75% Gd and 25% Ge", "family": "dipole layers between amorphous silica and largely crystalline hafnia", "design": {"dopant": "Ge", "codopant": "Gd", "share": 75}, "added_cations_1e14_per_cm2": {"Gd": 5.44, "Ge": 1.81}, "method": "Learned potentials made this structure. NEP89 quenched the two films, and PET-MAD relaxed them, and then, with every mass set to 25 u, melted the middle of the stack at 5000 K, held it at 3200 K for 4.5 ps, cooled it to 1400 K in 9 ps and then to 100 K, and relaxed it. r²SCAN in VASP at 420 eV (PAW, Γ point, dipole correction) then relaxed it for up to 12 steps, towards 0.12 eV/Å. Atoms tagged 0 stayed where the potentials put them, and those tagged 2 moved as one body. A threshold shift is the vacuum step of a blank, which is the same stack with a layer of HfO₂, less this stack's. The learned potential is poor for open 4f shells, so it melted Y in place of Gd, and only the DFT relaxation tells the two apart. There Gd is trivalent, with its 4f electrons held in the core, so their levels are left out of the gap. Our DFT code has no PAW file of Eu, Gd or Yb with 4f in the core, so VASP calculated these cells. The undoped ones are our DFT code's.", "check_against_measurements": "This method missed its check: for six elements, differences between mean shifts were 0.32 V off, where 0.25 was allowed and predicting no change gives 0.44. That supports a large change's direction, and not its size. The other quantities are unchecked. Measured with Gd alone, in other stacks: about −0.35 V from a cap of unknown dose, though +0.11 V without the gate's silicon overlayer (Caraveo-Frescas et al., Applied Physics Letters, 2012). No measured shift was compared for Ge.", "limits": "There is no silicon channel, gate metal or fixed charge, and the layer was put at the interface by hand. The potentials have no explicit long-range electrostatics. PET-MAD's energies favour large dipoles more than r²SCAN's do, so it probably exaggerates differences between layers. The slab's free faces can set its gap. The melt's height is fixed by an assumed volume for each oxide, which the added thickness mostly repeats.", "note": "This is one small glass. Its step scatters from glass to glass by 0.6 to 1.2 V, depending on the layer, so only the mean of many is a prediction. A state's shares are of its weight inside VASP's PAW spheres, and another division would give other shares.", "zero_of_the_shifts": "The blank only adds HfO₂ to HfO₂, which should shift nothing, yet its vacuum step lies 0.26 ± 0.05 V from that of the stack with no layer, for an unknown cause. So the zero of these shifts is unsure by about that much, and those from the blank were mostly more negative than the measured ones.", "threshold_shift_of_all_cells_V": {"mean": -0.382, "standard_error": 0.074, "cells": 127, "mean_from_the_stack_with_no_layer": -0.122}, "r2SCAN": {"vacuum_step_hafnia_less_silica_eV": -1.542, "slab_gap_eV": 4.154, "highest_filled_state_shares": {"O": 0.9, "Si": 0.0, "Hf": 0.06, "Gd": 0.03, "Ge": 0.0}, "lowest_empty_state_shares": {"O": 0.15, "Si": 0.0, "Hf": 0.85, "Gd": 0.0, "Ge": 0.0}, "threshold_shift_V": -0.103, "largest_force_left_eV_per_angstrom": 0.252, "dopants": {"Gd": {"effective_coordination_number": 5.0, "oxygen_bond_angstrom": 2.264, "share_of_its_oxygens_on_Si": 0.38, "share_of_its_oxygens_on_Hf": 0.66}, "Ge": {"effective_coordination_number": 3.92, "oxygen_bond_angstrom": 1.773, "share_of_its_oxygens_on_Si": 0.5, "share_of_its_oxygens_on_Hf": 0.25}}, "Si_O_Si_bridges": 40, "oxygens_on_one_Si": 16, "O_O_bonds": 0}, "structure_from_the_learned_potentials": {"cell_angstrom": [10.5, 10.5, 29.0], "elements": "O O O O O O Si Si Si O O O Si O Si Si Si Si O O O O O Si O O O Si O O Si O O O Si O O O Si O O Si O O O O O Si Si O Si O O O O O Si O O Si O Si O Si Si Si O O Si O O O O Hf Hf O Hf Hf O O Hf O O O Hf O O O O O O O Hf O Hf O O O O O Hf Hf O O O Hf Hf Hf O Hf O Hf O O O Hf O Hf O O O O O Hf O O O O O Hf O O Hf O Hf O O O Hf O O Hf Hf O Gd O O O Ge O O Gd O O O Gd Gd O O Ge O Gd O O Gd", "tags": "110011000000110100011000011101011011011011000001000010111000010101010111122221121222212121222121212221222112111121121212212111122212111111112212111111111111111111111", "positions_angstrom": [[0.33, 5.128, 12.85], [3.125, 4.92, 10.366], [2.245, 6.961, 5.874], [9.739, 0.756, 5.087], [10.249, 1.247, 10.275], [6.666, 10.098, 10.242], [4.377, 3.445, 6.655], [8.325, 4.834, 6.436], [2.793, 5.748, 6.802], [3.972, 4.904, 6.023], [1.731, 2.239, 8.726], [9.006, 8.667, 5.415], [3.787, 1.357, 11.205], [4.511, 2.812, 11.26], [6.05, 4.673, 8.664], [7.351, 0.194, 11.601], [5.438, 9.182, 6.492], [8.047, 7.608, 6.212], [8.058, 1.578, 6.858], [0.566, 3.637, 10.752], [3.745, 7.353, 10.816], [2.16, 9.079, 7.625], [0.265, 2.458, 6.664], [9.608, 6.411, 8.447], [4.755, 3.789, 8.216], [6.948, 3.897, 9.801], [0.774, 10.316, 12.324], [10.34, 10.267, 11.007], [3.973, 8.956, 5.816], [8.718, 4.025, 11.792], [6.451, 1.424, 6.736], [7.294, 1.84, 11.498], [5.518, 1.594, 19.713], [10.213, 9.863, 7.295], [0.398, 6.797, 13.05], [1.918, 7.202, 12.731], [1.187, 9.284, 5.217], [5.49, 5.994, 9.431], [3.681, 3.045, 16.594], [9.506, 5.06, 7.548], [9.172, 6.144, 9.952], [10.283, 3.743, 12.178], [5.422, 9.258, 8.135], [1.712, 4.614, 7.274], [3.032, 2.526, 6.542], [6.487, 8.022, 6.085], [5.645, 2.652, 6.024], [3.864, 6.214, 9.653], [9.346, 2.083, 5.998], [3.34, 6.514, 8.115], [2.411, 8.58, 6.089], [6.914, 4.845, 7.283], [7.786, 5.995, 14.055], [8.411, 7.38, 7.821], [0.478, 9.362, 9.805], [8.824, 10.028, 11.477], [0.998, 2.224, 10.129], [0.404, 7.352, 8.218], [8.251, 6.157, 5.499], [1.647, 2.975, 7.296], [6.047, 0.08, 5.932], [3.524, 7.133, 12.448], [5.942, 1.275, 8.269], [7.201, 3.431, 11.354], [10.173, 9.781, 5.674], [5.561, 10.49, 9.168], [8.738, 3.546, 5.514], [4.227, 0.403, 10.004], [0.667, 8.96, 8.238], [6.356, 4.454, 12.299], [2.179, 1.648, 11.086], [2.215, 5.712, 16.486], [3.9, 4.028, 17.991], [2.121, 4.479, 22.38], [9.118, 4.473, 22.386], [0.369, 0.338, 22.088], [0.374, 7.063, 23.482], [7.512, 8.301, 19.796], [9.991, 1.339, 16.867], [7.372, 5.588, 22.101], [9.065, 0.286, 18.325], [7.372, 0.339, 22.095], [5.624, 5.919, 23.913], [0.354, 3.06, 21.897], [3.87, 1.81, 23.481], [5.607, 4.145, 20.092], [2.119, 0.67, 23.898], [2.014, 1.891, 19.246], [5.618, 3.107, 23.866], [6.956, 6.585, 19.037], [2.129, 8.363, 23.844], [3.888, 8.312, 21.893], [0.366, 1.811, 23.48], [7.073, 3.138, 14.76], [3.879, 7.065, 23.481], [0.478, 4.508, 18.414], [9.125, 8.36, 23.858], [2.496, 3.374, 13.125], [2.125, 5.923, 23.904], [2.113, 3.11, 23.847], [5.625, 9.725, 22.377], [0.4, 8.559, 19.781], [9.121, 0.665, 23.906], [3.874, 0.339, 22.087], [5.629, 8.361, 23.856], [7.33, 2.805, 19.695], [5.621, 0.174, 17.883], [5.624, 4.474, 22.389], [4.17, 6.557, 18.838], [3.863, 2.733, 19.751], [2.153, 9.52, 20.346], [6.004, 4.658, 14.479], [5.616, 0.664, 23.904], [9.102, 9.7, 20.251], [1.781, 7.25, 19.193], [7.368, 1.811, 23.488], [7.422, 9.514, 18.212], [9.12, 9.724, 22.379], [4.363, 8.1, 13.354], [9.127, 5.917, 23.91], [3.878, 3.06, 21.9], [3.714, 0.723, 12.687], [3.876, 5.587, 22.096], [1.728, 1.24, 13.319], [7.367, 1.528, 17.936], [9.639, 4.548, 15.799], [2.275, 4.258, 20.259], [9.112, 3.108, 23.864], [7.366, 3.058, 21.903], [2.123, 9.729, 22.373], [4.389, 3.61, 15.292], [0.371, 5.586, 22.095], [3.727, 8.402, 19.653], [9.289, 1.812, 19.628], [0.416, 3.09, 19.811], [9.041, 4.21, 20.289], [5.967, 5.557, 16.269], [0.332, 9.737, 18.172], [2.304, 5.522, 18.378], [3.834, 9.649, 18.145], [0.368, 8.31, 21.896], [7.377, 7.065, 23.488], [5.697, 5.358, 18.195], [7.378, 8.309, 21.898], [4.897, 10.009, 14.126], [0.051, 2.561, 13.252], [0.145, 6.764, 14.67], [8.77, 6.997, 16.755], [3.517, 4.146, 11.928], [4.12, 1.677, 17.367], [4.038, 5.575, 12.879], [8.389, 2.779, 16.317], [5.747, 10.366, 16.027], [2.227, 0.402, 14.992], [6.596, 10.218, 12.901], [1.816, 0.682, 17.151], [1.31, 4.507, 15.035], [9.704, 7.489, 12.305], [7.44, 4.053, 18.083], [9.033, 6.189, 15.293], [2.086, 2.863, 16.33], [9.044, 5.629, 18.42], [9.363, 7.26, 19.732], [5.606, 9.142, 20.179], [8.051, 6.321, 11.716]]}, "structure_after_r2SCAN": {"cell_angstrom": [10.5, 10.5, 29.0], "elements": "O O O O O O Si Si Si O O O Si O Si Si Si Si O O O O O Si O O O Si O O Si O O O Si O O O Si O O Si O O O O O Si Si O Si O O O O O Si O O Si O Si O Si Si Si O O Si O O O O Hf Hf O Hf Hf O O Hf O O O Hf O O O O O O O Hf O Hf O O O O O Hf Hf O O O Hf Hf Hf O Hf O Hf O O O Hf O Hf O O O O O Hf O O O O O Hf O O Hf O Hf O O O Hf O O Hf Hf O Gd O O O Ge O O Gd O O O Gd Gd O O Ge O Gd O O Gd", "tags": "110011000000110100011000011101011011011011000001000010111000010101010111122221121222212121222121212221222112111121121212212111122212111111112212111111111111111111111", "positions_angstrom": [[0.414, 5.26, 12.753], [3.156, 4.986, 10.349], [2.245, 6.961, 5.874], [9.739, 0.756, 5.087], [10.27, 1.286, 10.278], [6.707, 10.15, 10.23], [4.377, 3.445, 6.655], [8.325, 4.834, 6.436], [2.793, 5.748, 6.802], [3.972, 4.904, 6.023], [1.731, 2.239, 8.726], [9.006, 8.667, 5.415], [3.819, 1.413, 11.149], [4.567, 2.858, 11.192], [6.05, 4.673, 8.664], [7.363, 0.291, 11.593], [5.438, 9.182, 6.492], [8.047, 7.608, 6.212], [8.058, 1.578, 6.858], [0.578, 3.698, 10.708], [3.863, 7.424, 10.759], [2.16, 9.079, 7.625], [0.265, 2.458, 6.664], [9.608, 6.411, 8.447], [4.755, 3.789, 8.216], [7.008, 3.89, 9.725], [0.812, 10.405, 12.328], [10.36, 10.31, 11.017], [3.973, 8.956, 5.816], [8.756, 4.118, 11.782], [6.451, 1.424, 6.736], [7.322, 1.931, 11.484], [5.828, 1.879, 19.522], [10.213, 9.863, 7.295], [0.486, 6.936, 12.864], [2.016, 7.31, 12.582], [1.187, 9.284, 5.217], [5.527, 6.014, 9.405], [3.942, 3.248, 16.401], [9.506, 5.06, 7.548], [9.207, 6.105, 9.936], [10.319, 3.865, 12.141], [5.422, 9.258, 8.135], [1.712, 4.614, 7.274], [3.032, 2.526, 6.542], [6.487, 8.022, 6.085], [5.645, 2.652, 6.024], [3.907, 6.258, 9.627], [9.346, 2.083, 5.998], [3.34, 6.514, 8.115], [2.411, 8.58, 6.089], [6.914, 4.845, 7.283], [7.856, 6.259, 13.815], [8.411, 7.38, 7.821], [0.464, 9.389, 9.802], [8.837, 10.117, 11.502], [1.007, 2.272, 10.128], [0.404, 7.352, 8.218], [8.251, 6.157, 5.499], [1.647, 2.975, 7.296], [6.047, 0.08, 5.932], [3.624, 7.218, 12.386], [5.942, 1.275, 8.269], [7.276, 3.528, 11.298], [10.173, 9.781, 5.674], [5.572, 10.492, 9.165], [8.738, 3.546, 5.514], [4.231, 0.412, 9.98], [0.667, 8.96, 8.238], [6.378, 4.638, 12.106], [2.208, 1.726, 11.078], [2.5, 5.982, 16.19], [4.165, 4.324, 17.712], [2.419, 4.786, 22.03], [9.416, 4.78, 22.037], [0.668, 0.644, 21.739], [0.673, 7.369, 23.132], [7.825, 8.553, 19.46], [10.211, 1.577, 16.556], [7.67, 5.895, 21.752], [9.354, 0.561, 18.017], [7.67, 0.646, 21.746], [5.922, 6.226, 23.563], [0.652, 3.366, 21.548], [4.169, 2.116, 23.132], [5.884, 4.43, 19.79], [2.418, 0.976, 23.549], [2.298, 2.172, 19.042], [5.916, 3.414, 23.516], [7.223, 6.843, 18.77], [2.428, 8.669, 23.495], [4.186, 8.618, 21.543], [0.664, 2.118, 23.131], [7.256, 3.428, 14.394], [4.177, 7.371, 23.131], [0.804, 4.757, 18.048], [9.423, 8.666, 23.509], [2.583, 3.441, 13.083], [2.423, 6.229, 23.555], [2.411, 3.416, 23.498], [5.923, 10.031, 22.027], [0.677, 8.81, 19.468], [9.419, 0.971, 23.556], [4.172, 0.646, 21.737], [5.927, 8.668, 23.506], [7.624, 3.08, 19.408], [5.928, 0.401, 17.769], [5.922, 4.78, 22.039], [4.445, 6.843, 18.532], [4.171, 3.01, 19.444], [2.426, 9.806, 20.003], [6.104, 4.898, 14.239], [5.914, 0.971, 23.554], [9.399, 9.979, 19.935], [2.07, 7.541, 18.863], [7.667, 2.117, 23.139], [7.745, 9.767, 17.901], [9.418, 10.03, 22.03], [4.48, 8.155, 13.307], [9.426, 6.224, 23.56], [4.177, 3.367, 21.55], [3.752, 0.793, 12.627], [4.174, 5.893, 21.747], [1.81, 1.338, 13.275], [7.621, 1.769, 17.741], [9.684, 4.878, 15.671], [2.563, 4.571, 19.93], [9.41, 3.414, 23.514], [7.665, 3.364, 21.554], [2.421, 10.035, 22.023], [4.65, 3.733, 15.078], [0.669, 5.892, 21.746], [3.986, 8.662, 19.339], [9.61, 2.112, 19.301], [0.712, 3.383, 19.482], [9.344, 4.501, 19.955], [6.168, 5.795, 16.013], [0.577, 9.958, 17.865], [2.61, 5.806, 18.086], [4.063, 9.892, 17.828], [0.667, 8.617, 21.546], [7.675, 7.371, 23.138], [5.967, 5.628, 17.934], [7.676, 8.615, 21.548], [4.892, 10.124, 14.166], [0.131, 2.706, 13.242], [0.217, 7.013, 14.474], [8.809, 7.375, 16.485], [3.605, 4.203, 11.883], [4.428, 1.97, 17.303], [4.108, 5.654, 12.835], [8.528, 2.96, 15.983], [6.001, 10.698, 15.908], [2.528, 0.484, 14.874], [6.587, 10.293, 12.87], [2.181, 0.808, 17.029], [1.4, 4.675, 14.948], [9.816, 7.622, 12.073], [7.664, 4.296, 17.795], [9.086, 6.511, 15.058], [2.356, 3.016, 16.151], [9.324, 5.869, 18.032], [9.647, 7.539, 19.372], [5.888, 9.464, 19.769], [8.007, 6.592, 11.562]]}, "run_times": ["melt and quench of 2 cells with the learned potential PET-MAD, 64 runs (165 atoms): 3,140 to 6,475 s each on 4 vCPUs (AMD EPYC, Intel Xeon).", "r²SCAN relaxation in VASP, 128 runs (165 atoms): 1,196 to 7,557 s each on 16 vCPUs (AMD EPYC, Intel Xeon).", "HSE06 single point in VASP, 4 runs (165 atoms): 1,632 to 2,377 s each on 16 vCPUs (AMD EPYC)."]}